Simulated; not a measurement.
{"formula": "CsH2PO2", "space_group": "Pnma", "property": "band gap", "method": {"name": "HSE06, without phonons or spin–orbit coupling, but for the values that name the coupling", "program": "dft"}, "notes": ["Coordinates of k are in the reciprocal axes of the conventional cell."], "structure": {"cell": {"a": 8.386, "b": 6.719, "c": 7.878}, "sites": [["Cs", "4c", 0.1317, 0.25, 0.1393], ["H", "4c", 0.2456, 0.25, 0.551], ["H", "4c", 0.4833, 0.25, 0.9424], ["P", "4c", 0.1167, 0.25, 0.6693], ["O", "8d", 0.1194, 0.057, 0.766]], "relaxed_in": "r²SCAN", "starting_structure": "a measured one from the Crystallography Open Database"}, "values": {"band_gap_eV": 6.75, "gap_type": "indirect", "valence_top_at": "zone-boundary point k = (0, 0.5, 0.5)", "conduction_bottom_at": "zone-boundary point k = (0, 0, 0.5)", "least_direct_gap_eV": 6.84, "least_direct_gap_at": "zone-boundary point k = (0, 0, 0.5)", "band_gap_with_spin_orbit_eV": 6.74}, "ground_state": {"method": "r²SCAN", "program": "dft", "energy_above_hull_meV_per_atom": 41, "band_gap_eV": 5.78, "magnetic_order": "none"}, "notes_on_the_results": {"notes": ["The gap with spin–orbit coupling is HSE06's, less the 0.01 eV that the coupling takes from the gap in r²SCAN on this structure."], "on_the_method": {"known_error": "In our tests on 19 crystals other than halides to which it gave over 6 eV, HSE06 missed the measured gap, mostly an edge of absorption, by 0.65 eV on average, and was usually too narrow."}}, "run_times": {"this_property": ["HSE06 single point with band energies (24 atoms, 3×3×3 k-mesh, bands at 7 k-points): 24 s on 16 vCPUs (AMD EPYC).", "r²SCAN+SOC single point with band energies (24 atoms, 24 k-points, with a search for the band edges over many further k-points): 18 s on 16 vCPUs (AMD EPYC).", "Together these used 11 vCPU-minutes.", "Of these, the runs added for a study of the band edges with spin–orbit coupling (methods run: r²SCAN+SOC) used 4.8 vCPU-minutes.", "A calculation may also rest on runs that weren't added for it."]}}